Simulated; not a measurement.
{"property": "capture of carriers at a defect's level", "host": "diamond", "formula": "C", "space_group": "Fd-3m", "defect": "Cu on a site of C", "symbol": "Cu_C", "level": "(0/-1)", "series": ["Capture at the levels of Cu_C in diamond", "Capture at the (0/-1) level of Cu_C in diamond, alone and with a neighbouring defect", "Capture at the (0/-1) level of defects on a site of C in diamond", "Capture at the (0/-1) level of Cu on a group-IV site, in several hosts"], "method": "Every value is calculated by DFT, and not measured, in our plane-wave PAW DFT code. Each is under its method's name: the screened hybrid HSE06; DD-r²SCAN, which is r²SCAN with a share of 1/ε∞ = 0.173 of unscreened exact exchange; the middle-range hybrid HISS; or plain r²SCAN, whose gap is too narrow. The cell has 216 sites, on r²SCAN's lattice, with a shifted 2×2×2 k-mesh and smooth cutoffs centred on 390 eV (HSE06 and HISS) and 450 eV (DD-r²SCAN and r²SCAN). Each charge's start came from a search of many sites, shapes and spins in r²SCAN and HSE06. HSE06 relaxed those starts. To find two states that a downhill path joins, one charge's structure is then given the other charge and relaxed. Each method relaxed both states at those spins, and followed each along the line through the minima, with closed shells kept unpolarised. Lower electronic states were searched for at both minima's structures, and not at the other points. The points take a looser SCF tolerance than the default, which moved a test's energy by under 0.2 meV. Where the carrier leaves its orbital on the defect, the difference of the two curves is extended as a straight line. Levels have Kumagai and Oba's correction (Phys. Rev. B 89, 195205), and count from that method's own band edges. Cross-sections follow Alkauskas, Yan and Van de Walle (Phys. Rev. B 90, 075202), on each method's anharmonic curves. All take HSE06's electron–phonon coupling with the bands within 26 meV of the edge, uncorrected for the cell's charge, and a point charge's Sommerfeld factor at HSE06's harmonic mean mass. That analysis is by our own code. There is no spin–orbit coupling, dispersion term, vibrational entropy or narrowing of the gap by vibrations.", "lab_check": {"result": "This kind missed most of the marks that were set before it was compared with measurements. Only its levels passed. The figures are HSE06's, mostly for Si, Ge and GaN, and no gate oxide or silicon nitride was checked.", "levels": "Passed in HSE06 and DD-r²SCAN, and missed in the other two. 55 of 57 were found, and missed by 0.13 eV on average (10% of the gap), and by up to 0.67. DD-r²SCAN's missed by 0.13, HISS's by 0.18 and r²SCAN's by 0.28. Differences within a host missed by 0.14 eV, which is 90% of their mean size, though those over 0.2 eV had the right sign in 93% of pairs. The only three in oxides (Ga₂O₃ and ZnO) were all about 0.4 eV too shallow (34 to 71% of their depth). HSE06's gaps of GaN and AlN are 8% too narrow, and the other hybrids' 5 to 16% too wide. Oxides' gaps may be further off.", "relaxation_energies": "Missed. 20 were too large by 0.17 eV on average (53% of the measured mean), as an offset and not a factor, and the other hybrids' were larger still. In GaN about 0.07 eV of that comes from how the measured ones are defined. Changes within a host were good to 28%, and those over 0.1 eV had the right sign in 96% of pairs. Ten phonon energies were 37% too low, largely as they leave out the ions beyond the cell.", "light": "Missed. All 16 energies were too low, by 0.45 eV on average (17%; DD-r²SCAN's missed by 12% and HISS's by 11%) and by up to 1.3 in ZnO, though changes over 0.2 eV within a host all had the right sign. Ten widths in GaN were within 11% on average, but their order was unreliable.", "cross_sections": "Missed badly. 30 of 44 got a value. The 16 that release under three times their relaxation energy were off by a median factor of 10, and by up to 10⁵. The other 14 were off by a median factor of about 6,000, and by up to 10¹⁰ or more, nearly all too low, as were all 7 at attractive centres.", "barriers": "Missed. The cross-sections' own had a value for only 11, which missed by 0.02 eV on average, or as much as their size. Of the 16 classical barriers on the curves, 8 were under 0.1 eV, and the rest were 0.12 to 2.3 eV. So a high barrier or a small cross-section here doesn't show that the real capture is slow."}, "known_error": "A random sample, of 69 levels of 25 defects, was repeated in HSE06 in a cell about twice as large, at one k-point. In gaps over 2 eV the levels moved by 0.3% of the gap on average, the relaxation energies by 1.5% of their mean and the barriers by 5% of theirs. In narrower gaps those were 1.3%, 7% and 27%, the last mostly in a few cases. Cross-sections typically moved under twofold, but at worst by over 10⁵ (in Ge). By the later, fuller set of those repeats, about one in nine distances between the minima, and one in seven Huang–Rhys factors, moved by 10% or more. Searching 26 crossings in all coordinates changed their barriers by about 20% of their mean, and lowered 5 by over 0.1 eV. In a small cell, VASP's HSE06 repeated 172 sums of the two relaxation energies to 0.3% of their mean in the wider gaps, and to 0.5% in the narrower. In one more it ended in another electronic state, and was 55% higher. A barrier that rests on an extended curve is rough. Searching 47 defects again, with three times the random moves, found a state that was over 0.1 eV lower at 5 of their 154 stable charges (3%), all in oxides.", "definitions": "Q is the mass-weighted distance along the straight line from the higher charge's minimum (x = 0) to the lower's (x = 1). A charge's relaxation energy is its energy at the other's structure above its own minimum. Its phonon energy is from the cell's curvature along Q about that minimum, and its Huang–Rhys factor counts the phonons in its relaxation. A barrier on the curves is the least classical energy at which the two states meet, with the carrier at its band's edge. Tunnelling or a crossing off the line can make a real activation energy far lower, and a repulsive centre's field adds to it. Marcus's is (released − λ)²/4λ, for the mean relaxation energy λ, where the two are within twofold. A capture is inverted if it releases more than the final charge's relaxation energy. Light's energies are vertical ones, between the level and that band's edge. They're given where they lie in the gap and both charges keep the carrier on the defect, and don't show that it glows. A width is at half height, for a Gaussian. It takes one vibration along the line for all those in the cell, and so is narrower than they would give wherever soft and stiff ones both take part. A cross-section is for direct capture by many phonons alone, into one final structure, and is the coefficient over √(3kT/m), with the density-of-states mass. It leaves out capture through excited or hydrogen-like states, other vibrations, Auger capture and light, so a real one can be far larger. The carrier is taken to be in its band, though many oxides trap holes by themselves. A host's atom between the sites, with an empty site beside it, has sometimes just swung aside by about 1 Å, with its bonds whole. A small v is a vacancy.", "notes_with_values_in_HSE06_unless_they_name_another_method": ["Some of these results are doubtful; see the notes after them."], "band_gap_eV": {"HSE06": 5.29, "DD-r²SCAN": 5.59, "HISS": 6.02, "r²SCAN": 4.36}, "level_above_valence_band_eV": {"HSE06": 2.7, "DD-r²SCAN": 2.87, "HISS": 3.05, "r²SCAN": 2.28}, "distance_between_the_minima_u½Å": {"HSE06": 0.86, "DD-r²SCAN": 0.87, "HISS": 0.85, "r²SCAN": 0.84}, "longest_move_of_an_atom_Å": {"HSE06": 0.09, "DD-r²SCAN": 0.09, "HISS": 0.09, "r²SCAN": 0.08}, "states": [{"charge": 0, "net_spin_μB": 3, "structure_in_HSE06": "One Cu lies on a 4-fold site of C, with 4 C at 1.79 Å.", "relaxation_energy_eV": {"HSE06": 0.19, "DD-r²SCAN": 0.2, "HISS": 0.2, "r²SCAN": 0.18}, "phonon_energy_meV": {"HSE06": 46, "DD-r²SCAN": 47, "HISS": 48, "r²SCAN": 47}, "Huang_Rhys_factor": {"HSE06": 4.1, "DD-r²SCAN": 4.2, "HISS": 4.1, "r²SCAN": 3.9}}, {"charge": -1, "net_spin_μB": 2, "structure_in_HSE06": "One Cu lies on a 4-fold site of C, with 8 C at 1.76 to 2.49 Å.", "relaxation_energy_eV": {"HSE06": 0.17, "DD-r²SCAN": 0.18, "HISS": 0.17, "r²SCAN": 0.15}, "phonon_energy_meV": {"HSE06": 45, "DD-r²SCAN": 45, "HISS": 46, "r²SCAN": 45}, "Huang_Rhys_factor": {"HSE06": 3.8, "DD-r²SCAN": 4.0, "HISS": 3.7, "r²SCAN": 3.4}}], "electron_capture": {"reaction": "Cu_C(0) + e⁻ → Cu_C(-1)", "centre": "neutral", "energy_released_eV": {"HSE06": 2.59, "DD-r²SCAN": 2.72, "HISS": 2.97, "r²SCAN": 2.08}, "barrier_rests_on_an_extended_curve_in": "HSE06, DD-r²SCAN, HISS and r²SCAN", "barrier_on_the_curves_eV": {"HSE06": "over 2.5", "DD-r²SCAN": "over 2.5", "HISS": "over 2.5", "r²SCAN": "over 2.5"}, "Marcus's_barrier_eV": {"HSE06": "over 2.5", "DD-r²SCAN": "over 2.5", "HISS": "over 2.5", "r²SCAN": "over 2.5"}, "emitted_light_eV": {"HSE06": 2.42, "DD-r²SCAN": 2.54, "HISS": 2.8, "r²SCAN": 1.93}, "its_width_at_0_K_eV": {"HSE06": 0.2, "DD-r²SCAN": 0.2}, "absorbed_light_that_frees_the_carrier_eV": {"HSE06": 2.78, "DD-r²SCAN": 2.92, "HISS": 3.17, "r²SCAN": 2.26}, "doubts_on_the_cross_section": "In HSE06 the capture releases over three times its relaxation energy, where one vibration gives far too little, and other routes usually take over. The coupling along the line is very weak, as it is where symmetry forbids it, so other vibrations, or a band just past the edge, may carry the capture.", "direct_multiphonon_cross_section_at_300_K_cm²": {"HSE06": "under 1e-24", "DD-r²SCAN": "under 1e-24", "HISS": "under 1e-24", "r²SCAN": "under 1e-24"}, "in_HSE06": {"coupling_eV_per_u½Å": 0.0019, "coupling_taken_at": "Cu_C(-1)", "Sommerfeld_factor_at_300_K": 1.0}}, "hole_capture": {"reaction": "Cu_C(-1) + h⁺ → Cu_C(0)", "centre": "attractive", "energy_released_eV": {"HSE06": 2.7, "DD-r²SCAN": 2.87, "HISS": 3.05, "r²SCAN": 2.28}, "barrier_rests_on_an_extended_curve_in": "HSE06, DD-r²SCAN, HISS and r²SCAN", "barrier_on_the_curves_eV": {"HSE06": "over 2.5", "DD-r²SCAN": "over 2.5", "HISS": "over 2.5", "r²SCAN": "over 2.5"}, "Marcus's_barrier_eV": {"HSE06": "over 2.5", "DD-r²SCAN": "over 2.5", "HISS": "over 2.5", "r²SCAN": "over 2.5"}, "emitted_light_eV": {"HSE06": 2.51, "DD-r²SCAN": 2.67, "HISS": 2.85, "r²SCAN": 2.1}, "its_width_at_0_K_eV": {"HSE06": 0.23, "DD-r²SCAN": 0.23, "HISS": 0.23, "r²SCAN": 0.22}, "absorbed_light_that_frees_the_carrier_eV": {"HSE06": 2.87, "DD-r²SCAN": 3.04, "HISS": 3.22, "r²SCAN": 2.43}, "doubts_on_the_cross_section": "In HSE06 the capture releases over three times its relaxation energy, where one vibration gives far too little, and other routes usually take over. An attractive centre often captures much faster through its hydrogen-like states.", "direct_multiphonon_cross_section_at_300_K_cm²": {"HSE06": "under 1e-24", "DD-r²SCAN": "under 1e-24", "HISS": "under 1e-24", "r²SCAN": "under 1e-24"}, "in_HSE06": {"coupling_eV_per_u½Å": 0.02, "coupling_taken_at": "Cu_C(0)", "Sommerfeld_factor_at_300_K": 16.0}}, "agreement_between_methods": {"the_level_lies": {"in the gap's upper half": "HSE06, DD-r²SCAN, HISS and r²SCAN"}, "the_lower_barrier_on_the_curves_is": {"neither, within 0.05 eV or both too high": "HSE06, DD-r²SCAN, HISS and r²SCAN"}, "the_electron's_capture_is": {"inverted": "HSE06, DD-r²SCAN, HISS and r²SCAN"}, "the_hole's_capture_is": {"inverted": "HSE06, DD-r²SCAN, HISS and r²SCAN"}, "range_of_λ_among_the_hybrids_as_percent_of_its_mean": 4}, "atoms_in_HSE06": {"orbital_that_takes_the_carrier": "By Löwdin's projections at x = 0.5 and one k-point, which can make like atoms differ, it has 29% on C2 (mostly p), 27% on C4 (mostly p) and 18% on Cu1 (mostly d), and 3% on the half of the atoms that is furthest from the defect.", "bonds_and_near_distances_that_change_most_Å_from_0_to_-1": ["C8–Cu1 2.557 → 2.493", "C7–Cu1 2.557 → 2.493", "C6–Cu1 2.557 → 2.493", "C5–Cu1 2.557 → 2.493", "C9–C2 1.497 → 1.466", "C10–C4 1.497 → 1.466"], "columns": "atom | place at x = 0, in Å from the defect's middle | move to x = 1, in Å | moments at x = 0 and 1, in μB", "nearest_atoms": ["Cu1 | 0.00 0.00 0.00 | 0.00 0.09 0.00 | 0.77 0.64", "C1 | -1.03 -1.03 1.03 | 0.03 0.02 -0.03 | 0.29 0.26", "C2 | -1.03 1.03 -1.03 | -0.03 -0.03 -0.03 | 0.29 0.10", "C3 | 1.03 -1.03 -1.03 | -0.03 0.02 0.03 | 0.29 0.26", "C4 | 1.03 1.03 1.03 | 0.03 -0.03 0.03 | 0.29 0.10", "C5 | -1.81 1.81 -0.01 | -0.01 -0.01 -0.02 | 0.03 0.02", "C6 | 1.81 1.81 0.01 | 0.01 -0.01 0.02 | 0.03 0.02", "C7 | -0.01 1.81 -1.81 | -0.02 -0.01 -0.01 | 0.03 0.02", "C8 | 0.01 1.81 1.81 | 0.02 -0.01 0.01 | 0.03 0.02", "C9 | -1.81 0.01 -1.81 | -0.03 0.01 -0.03 | 0.03 0.01", "C10 | 1.81 0.01 1.81 | 0.03 0.01 0.03 | 0.03 0.01"]}, "curves_in_HSE06": {"columns": "x | Q in u½Å | the cell's energy in eV above its own minimum, of Cu_C(0) | of Cu_C(-1). Brackets mark a point that the curve leaves out, as one charge's electrons are changing their state there or before it, and a dash one that wasn't obtained.", "points": ["-3.74 | -3.21 | 2.591 | –", "-2.73 | -2.35 | 1.396 | –", "-1.78 | -1.53 | 0.598 | –", "-0.86 | -0.74 | 0.140 | (0.231)", "0.00 | 0.00 | 0.000 | 0.171", "0.25 | 0.21 | 0.012 | 0.097", "0.50 | 0.43 | 0.047 | 0.043", "0.75 | 0.64 | 0.107 | 0.011", "1.00 | 0.86 | 0.189 | 0.000", "1.90 | 1.63 | 0.683 | 0.145", "2.82 | 2.42 | 1.498 | 0.612", "3.72 | 3.19 | 2.585 | 1.413", "4.64 | 3.99 | (3.962) | 2.612"]}, "host_crystal": {"primitive_cell_Å": ["0.0000 1.7799 -1.7799", "-1.7799 -1.7799 0.0000", "0.0000 1.7799 1.7799"], "supercell_matrix": [[-3, 0, 3], [-3, 0, -3], [-3, -6, -3]], "nearest_image_Å": 10.7, "means_over_directions_in_r²SCAN": {"optical_permittivity": 5.78, "static_permittivity": 5.78}, "masses_of_one_band_and_valley_in_HSE06": {"electron": {"density_of_states": 0.48, "harmonic_mean": 0.37}, "hole": {"density_of_states": 0.61, "harmonic_mean": 0.33}}}, "notes_on_the_results": {"notes_with_values_in_HSE06_unless_they_name_another_method": ["In HISS and r²SCAN the carrier changes its orbital on the defect between the minima. The curves keep to one orbital, so barriers beyond that change are less sure."]}, "run_times": ["HSE06 relaxation and search for lower electronic states in our DFT code, 3 runs (216 atoms): 30 to 44 s each on one H200.", "HSE06 in our DFT code: both charges' relaxations, the points of both curves, and the searches for lower electronic states (216 atoms): 251 s on one H200.", "HSE06 relaxation of the perfect supercell, and band edges in the primitive cell, in our DFT code (216 atoms): 9 s on one H200.", "HSE06 electron–phonon couplings with the band edges in our DFT code (216 atoms): 125 s on one H200.", "DD-r²SCAN in our DFT code: both charges' relaxations, the points of both curves, and the searches for lower electronic states (216 atoms): 366 s on one H200.", "DD-r²SCAN relaxation of the perfect supercell, and band edges in the primitive cell, in our DFT code (216 atoms): 23 s on one H200.", "HISS in our DFT code: both charges' relaxations, the points of both curves, and the searches for lower electronic states (216 atoms): 336 s on one H200.", "HISS relaxation of the perfect supercell, and band edges in the primitive cell, in our DFT code (216 atoms): 27 s on one H200.", "r²SCAN in our DFT code: both charges' relaxations, the points of both curves, and the searches for lower electronic states (216 atoms): 1,433 s on 32 vCPUs (AMD EPYC).", "r²SCAN relaxation of the perfect supercell, and band edges in the primitive cell, in our DFT code (216 atoms): 22 s on 32 vCPUs (AMD EPYC)."]}